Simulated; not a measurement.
{"formula": "CaTe3O8", "space_group": "C2/c", "property": "point defect", "of": {"defect": "S on O's site", "site": ["O", "8f", 0.0989, 0.2415, 0.118]}, "method": {"name": "r²SCAN supercell at one k-point, searched from several starting structures in PBEsol, relaxed in VASP, given its energies by single points in our DFT code, corrected for its size, and set against HSE06's band edges", "program": "VASP 6.6.1 for the supercells' structures, with our DFT code for their energies, our DFT code for the band edges and the permittivity, and pydefect 0.10.1 for the correction", "known_error": "This sort of defect wasn't checked systematically, but donors' levels deeper than 0.1 eV were 0.4 eV from measured ones on average, and anion vacancies' 0.6 eV; formation energies were 0.5 eV off for Schottky and Frenkel pairs, nearly all in halides, and a like calculation of neutral oxygen vacancies was 0.8 eV off. All those tests but the oxygen vacancies' had VASP's energies for the supercells, and not our DFT code's. The cells weren't relaxed again in our DFT code, which would usually change the energies only slightly."}, "notes": ["The remaining notes are on the crystal's structure and ground state.", "The gap in r²SCAN is typically 20 to 30% too narrow, by our tests."], "caution": "Some of these results are doubtful; see the notes after them.", "values": {"host_band_gap_eV": 3.7, "stable_charges": [4, 0], "further_charges_may_be_stable": true, "transition_levels": [{"charges": "+4/0", "above_valence_band_eV": 1.43, "below_conduction_band_eV": 2.27}], "formation_energy_with_fermi_level_at_valence_band_top_eV": {"+4": null, "+3": null, "+2": 2.77, "0": 4.92}, "formation_energy_with_fermi_level_in_mid_gap_eV": 4.92, "growth_for_these_energies": {"favours_the_defect": "most", "chemical_potentials_from_elements_at_0_K_eV": {"S": -2.94, "O": -1.23}, "in_equilibrium_with": ["solid TeO₂ from the Materials Project", "solid CaSO₄ from the Materials Project", "solid CaTe₂O₅ from the Materials Project"]}}, "structure": {"cell": {"a": 12.58, "b": 5.693, "c": 10.031, "beta": 115.74}, "sites": [["Ca", "4e", 0, 0.4382, 0.25], ["Te", "4a", 0, 0, 0], ["Te", "8f", 0.2161, 0.0881, 0.858], ["O", "8f", 0.0804, 0.2181, 0.6619], ["O", "8f", 0.0989, 0.2415, 0.118], ["O", "8f", 0.1047, 0.0917, 0.4078], ["O", "8f", 0.1842, 0.3954, 0.9104]], "relaxed_in": "r²SCAN", "starting_structure": "a measured one from the Crystallography Open Database"}, "ground_state": {"method": "r²SCAN", "program": "our DFT code", "energy_above_hull_meV_per_atom": 0, "magnetic_order": "none"}, "notes_on_the_results": {"notes": ["Charges from +4 to −2 were calculated, in a supercell of 72 atoms whose images lie 10.0 Å apart. There, at one mean-value k-point, away from Γ, VASP relaxed 26 defect structures with PBEsol, and then, with r²SCAN, the best at each charge that the defect held. A relaxation stops, often at its first step in the second functional, once it is predicted to gain under 4 meV more in the first or 8 meV in the second, and that gain is counted. One that runs out of steps may have up to 50 meV left. The size correction (after Kumagai and Oba) uses a static permittivity of 12 to 32 by axis. Of three sites it is on the one that is lowest at a charge of 0, by 0.03 and 0.13 eV in PBEsol. Its other charges were started only there, and on another site its levels may differ. Of the four sites that O has, only three were calculated.", "Aligned by the mean electrostatic potential, HSE06's valence-band top lies 0.53 eV below r²SCAN's, and its conduction-band bottom 0.30 eV above r²SCAN's, whose gap is 2.87 eV with the supercell's settings. These values leave out spin–orbit coupling, which narrows the ground state's gap by 0.04 eV. Unless it is said below, a deep level stays put while those edges move, so its depth changes by that edge's shift.", "The formation energies and levels are from single points in our DFT code with r²SCAN, at the same k-point, on the structures that VASP relaxed: the perfect cell's and the defect's at charges of +4, +3, +2, +1, 0, −1 and −2, and also as the trapped hole distorts it. The elements' energies are our DFT code's too, as the chemical potentials are. The structures, the spins, the orbitals that decide which states count and the relaxation that follows a capture are VASP's. So are r²SCAN's own gap and band edges above.", "The level (+4/0) takes more than one electron at once, but a charge between may be stable, so a negative U isn't shown.", "At a charge of 0, it has 2 Te at 2.32 to 2.54 Å and 1 Ca at 2.67 Å, where O had 2 Te at 1.89 to 2.43 Å and 1 Ca at 2.45 Å, and lies 0.4 Å off the site. At a charge of −2, it has 2 Te at 2.33 to 2.53 Å, 1 Ca at 2.67 Å and 1 O at 2.82 Å, where O had 2 Te at 1.89 to 2.43 Å, 1 Ca at 2.45 Å and 1 O at 2.60 Å, and lies 0.3 Å off the site, and one O atom has moved 0.9 Å away from the defect's site. At a charge of +4, it has 3 O at 1.48 to 1.66 Å, where O had 1 Te at 1.89 Å (of which 1 Te is now 2.96 Å away), and lies 1.9 Å off the site, and one O atom has moved 1.6 Å off its site.", "At a charge of +2 it or the atoms near it can rearrange, but the best such structure that was found misses being stable by 0.70 eV where it comes nearest: it has 3 O at 1.48 to 1.62 Å, where O had 1 Te at 1.89 Å (of which 1 Te is now 2.90 Å away), and lies 1.9 Å off the site, and one O atom has moved 1.6 Å off its site.", "The following capture's numbers are only for information, and aren't settled, since the energy of one of its two charges isn't. At a charge of −2 the defect can capture a hole from the valence-band top, which frees 2.25 eV. The atoms then move, by 4.8 amu^½ Å in mass-weighted distance, and give 1.13 eV to phonons, so the emission peaks at 1.12 eV. Of that relaxation, 0.23 eV is the correction for the cell's size, mostly for the ions' polarisation beyond it. The motion and its forces are only those within the cell. By the forces that set off that motion, the phonons' mean energy is 44 meV, and so the Huang–Rhys factor is 26. That makes the band 0.52 eV wide at half its height in the cold, and 0.63 eV at 300 K. The two states' parabolas cross 0.28 eV up, which is the classical barrier to capture without light. Any error in HSE06's gap passes into these energies. This capture is at the level (−1/−2), 2.25 eV above the valence-band top and 1.44 eV below the conduction-band bottom. That isn't among the levels above, since the state at a charge of −1 misses being stable by 0.47 eV where it comes nearest. In that state, with one unpaired electron and 64% of the atoms' spin on one Te, one S and three O, it has 2 Te at 2.41 to 2.48 Å, 1 Ca at 2.65 Å and 2 O at 2.88 Å, where O had 2 Te at 1.89 to 2.43 Å, 1 Ca at 2.45 Å and 1 O at 2.60 Å, and lies 0.4 Å off the site.", "At a charge of 0 at least one starting structure didn't settle, or rearranged the whole cell, and is left out.", "At a charge of −2, but for the move of the conduction-band bottom to HSE06's, electrons are bound hardly more deeply than in the perfect crystal, if at all, and may lie on the host. So that charge isn't counted. Whether a charge more negative than 0 is stable isn't known, since that turns on an energy that this method can't give.", "These numbers aren't settled, and are only for information. With the Fermi level at the valence-band top, the formation energy came out at 8.12 eV at a charge of −1 and 10.37 eV at −2. Counted from the valence-band top, the runs put the level (0/−2) at 2.73 eV.", "With the Fermi level at the valence-band top, the formation energy is 3.96 eV at a charge of +1. By these runs that charge is never stable.", "O₂ is taken as no richer than at 1000 K and 1 bar, and all else is at 0 K. With the Fermi level near enough to the valence-band top its energy may be below zero, and if so it would form until it had pushed the Fermi level back.", "The size correction reaches 1.8 eV, so the energy at a charge of +4 is less sure. An electron that might trap itself beside it wasn't sought. Only the nearest neighbours are listed, so longer bonds may be left out. HSE06 often makes so wide a gap too narrow, by a few tenths of an eV or, in the widest, by over 2 eV, so levels may lie further from one edge or both than is given, and one just inside the true gap may be missed. The edges' error also passes into the formation energies of charged states, and of those with a shallow or localised carrier.", "At one or more charges, the potentials at the distant atoms, on which the correction for the supercell's size is aligned, disagree among themselves. So that correction is unusually uncertain there, and the values that it's likeliest to spoil aren't given.", "With two or more holes, this defect may have a lower structure than the search found, since the atoms around it can then bond or move in more ways than were tried. So the values that this is likeliest to change aren't given, and the others are for the structures that were found.", "The remaining notes are on the crystal's structure and ground state.", "An estimate puts this formula's other structure higher. It rests on a stored DFT result in our DFT code's r²SCAN+rVV10, shifted by a fit to the scale of our DFT code's r²SCAN. Only the shift depends on a structure that a learned potential relaxed."]}, "run_times": {"this_property": ["Our DFT code, r²SCAN single point, 10 runs: from 16 s (24 atoms, 30 k-points) to 2.4 min (72 atoms, 1 k-point, spin-polarised, charged cell) on 4 vCPUs (Intel Xeon), summing to 11 min.", "Our DFT code, HSE06 single point with band energies (24 atoms, 30 k-points, bands at 7 k-points): 4.0 min on 16 vCPUs (AMD EPYC).", "Our DFT code, r²SCAN single point with band energies, 2 runs (24 atoms, 60 k-points): 22 s (bands at 4 k-points) and 69 s (bands at 13 k-points) on 4 vCPUs.", "Our DFT code, r²SCAN DFPT Γ-point phonons, permittivity and Born charges with their ground state (24 atoms, 30 k-points, further k-points of its own for the field's response): 2.4 min on 4 vCPUs (Intel Xeon 6975P-C).", "pydefect, finite-size charge corrections, 42 runs: 2 to 6 s each on 4 vCPUs, summing to 2.3 min.", "Its runs, timed or not, include those on the perfect crystal, and any on an element, but not those behind its hull of competing phases."]}}